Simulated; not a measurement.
{"formula": "SrAuScTe3", "space_group": "P2_1/m", "property": "Bader charges", "method": {"name": "r²SCAN+rVV10, with Bader's analysis of the density", "program": "our DFT code", "known_error": "In our tests on over 100 crystals, our DFT code's and VASP's mean charges of an element differed by 0.01 e in the median, and by about 0.3 e at most, in perchlorates, where our DFT code's match a calculation with all the electrons."}, "notes": ["Sites are numbered by element in the order of the structure's list, and are given only where an element's atoms differ by 0.05 e or more.", "A Bader charge is not an oxidation state: in a salt it's usually smaller, and in an alloy it also counts how the atoms share the space.", "Our own script averages the atoms' charges, and gives any maximum of the density on a bond between two like atoms of a non-metal or metalloid to those atoms.", "The values leave out spin–orbit coupling.", "The remaining notes are on the crystal's structure and ground state.", "Without spin–orbit coupling, a narrow gap in r²SCAN+rVV10 of a compound of Sb, Te, Hg or Tl can be too wide as well as too narrow.", "With spin–orbit coupling a gap in r²SCAN+rVV10 is usually too narrow, so it needn't be nearer the real one than the gap without."], "structure": {"cell": {"a": 8.304, "b": 4.259, "c": 10.095, "beta": 104.6}, "sites": [["Sr", "2e", 0.2146, 0.25, 0.2783], ["Au", "2e", 0.0831, 0.25, 0.591], ["Sc", "2e", 0.6816, 0.25, 0.1667], ["Te", "2e", 0.0863, 0.25, 0.8639], ["Te", "2e", 0.5697, 0.25, 0.8614], ["Te", "2e", 0.7131, 0.25, 0.4595]], "relaxed_in": "r²SCAN+rVV10", "starting_structure": "a calculated one from the Alexandria database"}, "values": {"mean_charges_e": {"Sr": 1.47, "Au": -0.36, "Sc": 1.7, "Te": -0.94}, "charges_of_unlike_sites_e": {"Te1": -0.95, "Te2": -1.23, "Te3": -0.64}, "mean_basin_volumes_Å3": {"Sr": 19.9, "Au": 23.7, "Sc": 11.8, "Te": 39.1}}, "ground_state": {"method": "r²SCAN+rVV10", "program": "our DFT code", "energy_above_hull_meV_per_atom": 26, "magnetic_order": "none"}, "run_times": {"this_property": ["Our DFT code, r²SCAN+rVV10 single point with Bader charges (12 atoms, 120 k-points): 10 s on 16 vCPUs (AMD EPYC)."]}}